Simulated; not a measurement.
{"material": "amorphous TiO₂", "defect": "N in place of O", "method": "These results are calculated by density functional theory, in the hybrid HSE06 unless a key names another functional. The film is modelled by 6 periodic cells, with no surface, which were chosen from 8 for a low energy and a wide gap. First the learned potential PET-MAD-S 1.6 quenched them from the melt at about 50 K/ps, with springs to keep hot anions from pairing. r²SCAN then aged each by keeping whichever of over 100 local disturbances lowered it, and r²SCAN+rVV10 relaxed it to zero stress. Plain r²SCAN then relaxed its atoms once more. Each site is a random O atom of a cell. The film only relaxes about the defect, and isn't melted or annealed with it, so an impurity that was there during growth may be bonded otherwise. Our plane-wave PAW DFT code relaxed each charge at fixed volume and spin, first in r²SCAN (500 eV) from distorted starts and from the neighbouring charges' structures, and then in HSE06 (450 eV) from the best of those, at Γ. Spin–orbit coupling and zero-point motion are left out. Charged cells have Kumagai and Oba's correction, and vertical levels that of Gake et al., both in our own code, with the film's dielectric constants from perturbation theory in r²SCAN, at Γ in one to three of its cells.", "known_error": "In our tests, mostly on vacancies, H and main-group guests in oxides and nitrides, a site's thermodynamic level in HSE06 moved by 0.05 eV in VASP at the same structures (root mean square), by 0.2 in a cell four times as large, and by 0.2 with 60% more starts, which moved a mean of six sites by 0.1. Most hardly moved, and a few by 1 eV or more. Those starts moved HSE06's vertical levels by 0.4 eV, and formation energies in both HSE06 and r²SCAN by 0.2, apart from two sites in Si₃N₄. Where we compared them, HSE06's gaps of such cells lay from about 1.5 eV under measured ones (SiO₂ and AlN) to about 1 over (Nb₂O₅), so whether a level near an edge is in a real film's gap isn't settled.", "check_against_measurements": "In HSE06, eleven vertical levels in amorphous oxides were 0.9 eV from measured absorption, photoemission and detrapping energies (root mean square), which misses our bar of 0.6, though an absorption also has the attraction that these leave out. The error in a change was 1.2 eV, against 2.1 for predicting none. HSE06's thermodynamic levels in two silicate glasses failed against redox potentials in melts: under 80% of pairs were in order, and changes were worse than predicting none. A melt compensates each charge and these cells don't, and the errors follow the defect's charge, by about 1 eV for each unit.", "definitions": "A level is the Fermi level at which two relaxed charges are equal in energy, whatever barrier lies between them. A vertical level keeps the atoms of its first charge, and has no attraction between electron and hole. Each method's edges are its own highest filled and lowest empty levels of the same cell with nothing added. They can be tail states, and they and the film's own traps can lie on the miscoordinated atoms that a fast quench leaves. U is the level at which a charge gains an electron less that at which it loses one. It is given only at sites where every carrier is on or beside the defect, so its mean needn't be the difference of the mean levels. A carrier counts as spread if under about half of it lies in a sphere of 15 atoms' volume. So small a cell can't hold a shallow, hydrogen-like state. A state with no unpaired electron is spin-restricted. Each method has its own state of each charge, which is the lowest that it found, except that one with a spread carrier has to be 0.7 eV lower to count, and one with a carrier trapped elsewhere 0.5 eV. Charges that weren't tried can be lower, as the film itself can trap further carriers. A bond is any contact within 0.45 Å of the covalent radii's sum that no third atom bridges at over 80°. Formation energies have the Fermi level at the method's own valence edge, and exchange atoms with N₂ molecules and O₂ molecules. They leave out what the glass itself gained, where undoing the defect shows a gain. An atom's spin or share is that in its Voronoi cell.", "charges_tried": ["+1", "0", "−1"], "site": "6 of 6", "place_angstrom": [0.15, 3.09, 0.41], "bonds_of_the_O_that_was_there_in_r2scan": "Ti at 1.93, Ti at 1.97, Ti at 2.10 Å", "the_host_cells_atoms_by_number_of_bonds_in_r2scan": {"O": {"2": 15, "3": 45, "4": 12}, "Ti": {"5": 8, "6": 23, "7": 5}}, "structure_before_relaxing_made_from_the_r2scan_host": {"lattice_angstrom": [[10.582, -0.169, -0.152], [-0.168, 10.951, 0.12], [-0.153, 0.122, 10.548]], "positions_angstrom": {"O1": [-0.01, 3.15, 8.22], "O2": [9.37, 5.27, 8.88], "O3": [4.66, -0.02, 1.69], "O4": [3.52, 3.83, 6.7], "O5": [1.16, 2.45, 2.52], "O6": [7.96, 3.39, 7.78], "O7": [9.93, 7.89, 6.51], "O8": [0.43, 7.26, 8.75], "O9": [1.83, 9.92, 9.15], "O10": [1.32, 9.81, 6.56], "O11": [4.61, 10.17, 10.16], "O12": [5.74, 5.97, 4.16], "O13": [5.62, 3.78, 8.56], "O14": [8.03, 3.57, 0.27], "O15": [0.67, 0.61, 4.63], "O16": [9.16, 1.46, 3.09], "O17": [7.42, 1.65, 5.21], "O18": [1.47, 5.74, 0.22], "O19": [4.72, 2.76, 0.78], "O20": [10.18, -0.33, 0.87], "O21": [1.76, 2.77, 5.14], "O22": [5.36, 8.09, 8.54], "O23": [0.26, 4.29, 3.61], "O24": [9.64, 9.71, 8.53], "O25": [5.68, 10.99, 4.35], "O26": [4.63, 3.5, 3.89], "O27": [6.1, 4.71, 1.46], "O28": [6.47, 1.17, 0.17], "O29": [2.71, 4.11, 1.88], "O30": [10.23, 8.82, 3.35], "O31": [8.55, 1.42, 9.38], "O32": [7.33, 10.29, 2.22], "O33": [3.77, 10.02, 7.43], "O34": [6.11, 7.77, 0.71], "O35": [7.59, 6.44, 2.45], "O36": [2.42, 8.8, 2.45], "O37": [0.41, 1.0, 9.59], "O38": [1.6, 11.02, 2.26], "O39": [7.51, 7.66, 5.13], "O40": [1.88, 4.78, 8.23], "O41": [8.64, 7.13, 0.03], "O42": [3.81, 5.35, 9.89], "O43": [2.73, 7.62, 7.74], "O44": [9.64, 6.5, 4.27], "O45": [8.19, 5.31, 6.35], "O46": [0.36, 5.3, 6.32], "O47": [4.0, 1.53, 8.75], "O48": [7.36, 9.68, 10.12], "O49": [9.75, 5.23, 1.09], "O50": [1.84, 1.57, 7.21], "O51": [6.51, 9.68, 6.74], "O52": [2.88, 5.04, 4.55], "O53": [3.11, 10.13, 4.9], "O54": [6.7, 5.86, 9.69], "O55": [5.56, 5.92, 6.8], "O56": [6.58, 1.99, 2.82], "O57": [8.51, 10.13, 4.84], "O58": [3.34, 1.38, 3.77], "O59": [4.65, 8.32, 5.73], "O60": [1.79, 7.45, 5.09], "O61": [7.66, 7.31, 7.89], "O62": [5.93, 3.48, 5.94], "O63": [0.57, 8.12, 0.8], "O64": [5.29, 8.68, 2.81], "O65": [2.96, 7.82, 10.3], "O66": [2.66, 1.29, 0.13], "O67": [7.97, 4.11, 4.16], "O68": [9.87, 2.75, 5.64], "O69": [4.68, 1.25, 6.09], "O70": [1.31, 6.26, 2.64], "O71": [4.0, 6.35, 1.9], "Ti72": [6.78, 5.05, 8.0], "Ti73": [7.83, 5.43, 0.76], "Ti74": [2.17, 0.76, 5.47], "Ti75": [6.95, 7.91, 9.56], "Ti76": [10.16, 6.58, 10.28], "Ti77": [2.37, 7.3, 1.41], "Ti78": [5.65, 1.98, 4.56], "Ti79": [6.58, 2.72, 1.18], "Ti80": [0.74, 4.36, 1.75], "Ti81": [4.63, 4.91, 5.28], "Ti82": [11.09, 9.3, 1.92], "Ti83": [7.84, 5.87, 4.22], "Ti84": [0.95, 1.36, 0.87], "Ti85": [4.27, 4.63, 0.94], "Ti86": [-0.04, 2.32, 4.13], "Ti87": [3.79, 9.01, 8.99], "Ti88": [0.86, 6.01, 4.39], "Ti89": [5.02, 10.27, 5.98], "Ti90": [7.78, 0.33, 3.63], "Ti91": [4.69, 2.73, 7.41], "Ti92": [8.13, 3.26, 5.85], "Ti93": [9.2, 3.14, 9.23], "Ti94": [3.24, 10.59, 3.04], "Ti95": [9.7, 6.07, 7.18], "Ti96": [6.29, 7.83, 6.63], "Ti97": [2.78, 3.29, 3.62], "Ti98": [9.21, 8.47, 4.88], "Ti99": [4.68, 1.02, -0.04], "Ti100": [2.35, 6.23, 9.11], "Ti101": [1.21, 3.59, 6.98], "Ti102": [0.48, 9.05, 8.02], "Ti103": [9.09, -0.21, 9.76], "Ti104": [2.06, 0.79, 8.9], "Ti105": [2.75, 8.54, 6.1], "Ti106": [5.65, 6.99, 2.47], "Ti107": [5.99, 9.63, 1.24], "N108": [0.15, 3.09, 0.41]}}, "gap_in_hse06_ev": 4.19, "gap_in_r2scan_ev": 2.93, "levels": [{"charges": "+1/0", "above_valence_edge_in_hse06_ev": 3.04, "below_conduction_edge_in_hse06_ev": 1.14, "above_valence_edge_in_r2scan_ev": 2.08}, {"charges": "0/−1", "above_valence_edge_in_hse06_ev": 1.76, "below_conduction_edge_in_hse06_ev": 2.42, "above_valence_edge_in_r2scan_ev": 1.01}, {"charges": "+1/−1", "above_valence_edge_in_hse06_ev": 2.4, "below_conduction_edge_in_hse06_ev": 1.78, "above_valence_edge_in_r2scan_ev": 1.54}], "vertical_levels": [{"from_charge": "0", "to_charge": "+1", "above_valence_edge_in_hse06_ev": 0.08, "below_conduction_edge_in_hse06_ev": 4.11}, {"from_charge": "0", "to_charge": "−1", "above_valence_edge_in_hse06_ev": 2.9, "below_conduction_edge_in_hse06_ev": 1.29}, {"from_charge": "−1", "to_charge": "0", "above_valence_edge_in_hse06_ev": 0.65, "below_conduction_edge_in_hse06_ev": 3.53}], "u_by_charge_in_hse06_ev": {"0": -1.28}, "states_in_hse06": [{"charge": "+1", "unpaired_electrons": 0, "carriers": "on or beside the defect", "lowest_of_the_charges_tried_at_fermi_levels": "below 2.40 eV", "formation_energy_in_hse06_ev": 2.01, "formation_energy_in_r2scan_ev": 2.92, "correction_included_in_hse06_ev": 0.02, "bonds_of_the_added_N": "O at 1.44, Ti at 1.97, Ti at 2.01, Ti at 2.15 Å", "new_bonds_between_anions": ["O5–N108 at 1.44 Å"], "unpaired_electrons_tried_in_either_method": [0, 2], "starts": {"HSE06": 1, "r²SCAN": 14}, "largest_force_ev_per_angstrom": 0.038, "relaxed_positions_of_atoms_that_moved_over_0.15_angstrom": {"O5": [-0.06, 2.68, 1.56], "O16": [9.18, 1.38, 3.25], "O20": [10.17, -0.43, 0.66], "O23": [0.64, 4.02, 3.56], "O29": [2.63, 3.84, 1.92], "O37": [0.53, 0.91, 9.38], "O38": [1.41, 11.15, 2.28], "O58": [3.16, 1.46, 3.73], "O66": [2.72, 1.1, 0.05], "Ti84": [0.95, 1.26, 0.57], "Ti86": [-0.09, 2.32, 4.31], "Ti94": [3.06, 10.71, 3.01], "Ti97": [2.76, 3.45, 3.77], "Ti103": [9.03, -0.28, 9.64], "Ti104": [2.23, 0.65, 8.8], "Ti107": [5.89, 9.55, 1.4], "N108": [0.32, 3.1, 0.23]}}, {"charge": "0", "unpaired_electrons": 1, "carriers": "on or beside the defect", "formation_energy_in_hse06_ev": 5.05, "formation_energy_in_r2scan_ev": 5.0, "bonds_of_the_added_N": "Ti at 2.03, Ti at 2.04, Ti at 2.08 Å", "atoms_with_most_spin": [{"atom": "N108", "spin": 0.85}], "unpaired_electrons_tried_in_either_method": [1], "starts": {"HSE06": 1, "r²SCAN": 11}, "largest_force_ev_per_angstrom": 0.026}, {"charge": "−1", "unpaired_electrons": 0, "lowest_of_the_charges_tried_at_fermi_levels": "above 2.40 eV", "formation_energy_in_hse06_ev": 6.81, "formation_energy_in_r2scan_ev": 6.01, "correction_included_in_hse06_ev": 0.03, "bonds_of_the_added_N": "Ti at 1.88, Ti at 1.93, Ti at 1.96 Å", "unpaired_electrons_tried_in_either_method": [0, 2], "starts": {"HSE06": 1, "r²SCAN": 8}, "largest_force_ev_per_angstrom": 0.019}]}